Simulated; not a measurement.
{"material": "Pm-3m BaZrO₃(110) on Im-3m Nb(110)", "what": "A dielectric film's permittivity, and the inverse capacitance of its ideal interface, calculated in r²SCAN+rVV10", "check_against_measurements": "The interface capacitance from this method failed its check against measurements, so it is only an ideal, abrupt interface's and shouldn't be taken for a real device's. On six measured capacitors it did worse than guessing, being about 60 m²/F too low for two of amorphous Al₂O₃, for which sapphire stood in, and from 7 too low to 9 too high for the others. The permittivities were far better than guessing, but also missed the bars that were set beforehand: the static one through a few crystals with soft modes, and the electronic one narrowly.", "cell": {"method": "Both lattices are from r²SCAN+rVV10 in VASP, and the electrode is strained to fit the film. This is the pair's smallest fit, whose faces needn't be those that would grow. The learned potential PET-MAD, with D3's dispersion, relaxed 32 placings and chose the endings and how the two lie. r²SCAN+rVV10 in our DFT code then relaxed the stack to 0.01 eV/Å, within any symmetry that it nearly had, and with the electrode's last 3 Å held where that potential left it. The DFT runs have no spin. It wasn't searched for unstable modes, and nothing tests whether the two would react.", "film": {"bulk_lattice_lengths_A": [4.195, 4.195, 4.195], "atoms": 80, "thickness_between_outer_atoms_A": 23.3, "plane_at_the_interface_before_relaxing": "2 O"}, "electrode": {"bulk_lattice_lengths_A": [3.294, 3.294, 3.294], "atoms": 30, "thickness_between_outer_atoms_A": 8.8, "plane_at_the_interface_before_relaxing": "6 Nb", "strain_in_the_plane": "+4.0% and +4.0%"}, "shortest_distance_across": "2.10 Å, from the electrode's Nb to the film's O"}, "with_frozen_ions": {"method": "r²SCAN+rVV10, with electrons and then holes drawn in by a charged sheet over the film. The ions are frozen.", "program": "our DFT code", "no_value": "The gate changed the filling of the film's own levels by more than our limit, which is 2% of the added carriers, with both electrons and holes. That says nothing of a real stack's leakage, since this functional's gaps are too narrow and the levels may belong to the film's cut faces."}, "bulk_crystal": {"method": "The dielectric response of the film's bulk crystal in r²SCAN+rVV10, along the film's normal, at 0 K and in a fixed cell", "program": "our DFT code", "known_error": "Against measurements, the electronic value was 5% too high on average (41 crystals). The static one was a median of 5% off (43), but up to 60% too high where a mode is soft, and over three times too high in rutile.", "pressure_at_this_lattice_GPa": -0.2, "static_permittivity": 50.1, "electronic_permittivity": 4.51}, "structure": {"about": "As relaxed above. The first 80 atoms are the film's.", "cell_in_the_plane_A": [[0.0, 5.932], [-8.389, 0.0]], "symbols": "O Ba Zr O O O Ba Zr O O O Ba Zr O O O Ba Zr O O O Ba Zr O O O Ba Zr O O O Ba Zr O O O Ba Zr O O O Ba Zr O O O Ba Zr O O O Ba Zr O O O Ba Zr O O O Ba Zr O O O Ba Zr O O O Ba Zr O O O Ba Zr O O Nb Nb Nb Nb Nb Nb Nb Nb Nb Nb Nb Nb Nb Nb Nb Nb Nb Nb Nb Nb Nb Nb Nb Nb Nb Nb Nb Nb Nb Nb", "positions_A": "-1.90 1.97 39.45; -3.99 3.19 38.51; -1.89 0.38 38.37; -3.99 5.95 38.49; -1.90 4.44 37.12; -1.88 1.44 36.71; -3.99 0.18 35.42; -1.90 3.18 35.48; -3.99 3.11 35.48; -1.89 1.74 33.89; -1.91 4.70 34.06; -3.99 3.16 32.51; -1.89 0.20 32.50; -3.99 0.18 32.49; -1.90 4.59 31.06; -1.87 1.61 30.96; -3.99 0.19 29.53; -1.89 3.15 29.54; -3.99 3.12 29.55; -1.88 1.70 28.02; -1.93 4.66 28.08; -3.99 3.15 26.57; -1.89 0.19 26.57; -3.99 0.22 26.56; -1.91 4.61 25.11; -1.85 1.63 25.05; -3.99 0.18 23.62; -1.89 3.15 23.61; -3.99 3.11 23.64; -1.88 1.72 22.06; -1.93 4.66 22.14; -3.97 3.15 20.65; -1.89 6.11 20.64; -3.99 0.23 20.66; -1.90 4.62 19.16; -1.86 1.58 19.03; -4.00 6.09 17.80; -1.90 3.16 17.65; -3.98 3.08 17.91; -2.21 4.77 16.17; -6.09 1.97 39.45; -8.19 3.19 38.51; -6.09 0.38 38.37; -8.19 5.94 38.51; -6.09 4.44 37.12; -6.10 1.44 36.71; -8.19 0.18 35.41; -6.09 3.18 35.48; -8.19 3.13 35.47; -6.09 1.75 33.89; -6.07 4.70 34.06; 0.20 3.15 32.50; -6.09 0.20 32.50; 0.20 0.14 32.52; -6.08 4.59 31.06; -6.12 1.61 30.96; 0.20 0.18 29.53; -6.09 3.15 29.54; 0.20 3.18 29.52; -6.10 1.70 28.02; -6.05 4.66 28.08; 0.20 3.15 26.57; -6.09 0.18 26.57; 0.20 0.15 26.59; -6.07 4.61 25.11; -6.13 1.64 25.06; 0.20 0.18 23.61; -6.09 3.15 23.61; 0.20 3.19 23.61; -6.10 1.70 22.09; -6.05 4.65 22.15; 0.19 3.14 20.63; -6.09 6.11 20.67; -8.19 6.08 20.70; -6.06 4.61 19.19; -6.14 1.56 19.09; 0.21 6.06 17.81; -6.06 3.13 17.73; -8.18 3.20 17.86; -6.02 4.48 16.13; -6.94 5.53 6.00; -8.33 4.55 8.11; -6.93 5.54 10.35; -8.35 4.54 12.51; -6.95 5.64 14.64; -1.34 0.59 6.00; -2.74 5.54 8.11; -1.34 0.58 10.33; -2.76 5.51 12.57; -1.44 0.44 14.76; -4.14 1.58 6.00; -5.53 0.59 8.11; -4.14 1.58 10.34; -5.55 0.60 12.54; -4.20 1.65 14.61; -6.94 2.57 6.00; -8.33 1.58 8.11; -6.94 2.58 10.32; -8.34 1.56 12.54; -6.97 2.60 14.76; -1.34 3.55 6.00; -2.74 2.57 8.11; -1.35 3.55 10.34; -2.75 2.54 12.52; -1.38 3.41 14.64; -4.14 4.54 6.00; -5.53 3.56 8.11; -4.14 4.54 10.33; -5.55 3.55 12.55; -4.15 4.43 14.81"}, "run_times": ["structure search with the learned potential PET-MAD and D3 (110 atoms): 182 s on 16 vCPUs (AMD EPYC).", "r²SCAN+rVV10 relaxation of the stack in our DFT code (110 atoms): 832 s on 16 vCPUs (AMD EPYC).", "r²SCAN+rVV10 gating of the stack with frozen ions in our DFT code, 2 runs (110 atoms): 687 to 707 s each on 16 vCPUs (AMD EPYC).", "r²SCAN+rVV10 dielectric response of the bulk crystal in our DFT code (5 atoms): 16 s on 16 vCPUs (AMD EPYC)."]}